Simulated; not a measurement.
{"formula": "Co4Nb2O9", "space_group": "P-3c1", "property": "infrared spectrum", "method": {"name": "r²SCAN+U (U = 2.3 eV on Co), from the harmonic vibrations at Γ and the Born charges, with those charges from Berry phases, and with the electronic permittivity in HSE06", "program": "dft", "known_error": "In our tests of r²SCAN on 200 measured infrared and Raman lines of 41 crystals, half of the frequencies were within 1.6% and nine in ten within 7%, soft ones worst, but no intensity was compared with a measurement; none of those tests was on a magnet."}, "notes": ["In our tests HSE06's electronic permittivity was 5% below the measured one in MnO, and 7 to 25% below PBEsol+U's in four oxides.", "By symmetry, the optical modes are 7A1g + 15Eg, seen in Raman spectra alone; 7A2u + 14Eu, seen in infrared spectra alone; and 7A1u + 8A2g, seen in neither.", "Only a few kinds of bond are examined in naming a mode's motion, so it may also stretch others.", "The lines are at their harmonic, transverse frequencies. Stability away from Γ wasn't calculated. Intensities are areas, averaged over directions and for a mole of the formula as it's written. A relative one has the largest as 100, and is null where symmetry forbids the line. Brackets give the direction of the field that is absorbed. Only the main shares of the kinetic energy are given.", "The remaining notes are on the crystal's structure and ground state.", "In our tests on oxides, the gap in r²SCAN with a U missed measured ones by 0.5 eV on average, and was about as often too wide as too narrow.", "r²SCAN+U can choose the wrong magnetic order, or give one to a crystal that really has none."], "structure": {"cell": {"a": 5.183, "c": 14.096}, "sites": [["Co", "4d", "1/3", "2/3", 0.0158], ["Co", "4d", "1/3", "2/3", 0.3056], ["Nb", "4c", 0, 0, 0.1415], ["O", "6f", 0.2874, 0, 0.25], ["O", "12g", 0.023, 0.3421, 0.9158]], "relaxed_in": "r²SCAN+U (U = 2.3 eV on Co)", "starting_structure": "a measured one from the Crystallography Open Database"}, "values": {"infrared_active_lines": 21, "strongest_line_cm-1": 566, "its_intensity_km_per_mol": 4633, "total_intensity_km_per_mol": 15148, "highest_polar_longitudinal_frequency_cm-1": 769, "lines": [{"frequency_cm-1": 58, "symmetry": "Eu (⊥ c)", "relative_intensity": 0, "raman_active": false, "kinetic_energy": "Nb 41%, Co 38%, O 21%"}, {"frequency_cm-1": 75, "symmetry": "Eg", "relative_intensity": null, "raman_active": true, "kinetic_energy": "Co 41%, Nb 33%, O 26%"}, {"frequency_cm-1": 123, "symmetry": "A2g", "relative_intensity": null, "raman_active": false, "kinetic_energy": "Co 90%"}, {"frequency_cm-1": 126, "symmetry": "A1g", "relative_intensity": null, "raman_active": true, "kinetic_energy": "Co 94%"}, {"frequency_cm-1": 126, "symmetry": "Eg", "relative_intensity": null, "raman_active": true, "kinetic_energy": "Nb 74%"}, {"frequency_cm-1": 137, "symmetry": "A1u", "relative_intensity": null, "raman_active": false, "kinetic_energy": "Co 90%"}, {"frequency_cm-1": 140, "symmetry": "A2u (∥ c)", "relative_intensity": 2, "raman_active": false, "kinetic_energy": "Co 66%, Nb 26%"}, {"frequency_cm-1": 147, "symmetry": "Eu (⊥ c)", "relative_intensity": 0, "raman_active": false, "kinetic_energy": "Co 72%, O 24%"}, {"frequency_cm-1": 154, "symmetry": "A2g", "relative_intensity": null, "raman_active": false, "kinetic_energy": "Nb 68%, O 18%"}, {"frequency_cm-1": 167, "symmetry": "A2g", "relative_intensity": null, "raman_active": false, "kinetic_energy": "Co 89%"}, {"frequency_cm-1": 172, "symmetry": "A1u", "relative_intensity": null, "raman_active": false, "kinetic_energy": "Co 61%, Nb 21%, O 18%"}, {"frequency_cm-1": 180, "symmetry": "A1g", "relative_intensity": null, "raman_active": true, "kinetic_energy": "Co 93%"}, {"frequency_cm-1": 182, "symmetry": "Eg", "relative_intensity": null, "raman_active": true, "kinetic_energy": "Co 50%, O 47%"}, {"frequency_cm-1": 185, "symmetry": "Eu (⊥ c)", "relative_intensity": 3, "raman_active": false, "kinetic_energy": "Co 41%, O 31%, Nb 28%"}, {"frequency_cm-1": 190, "symmetry": "Eg", "relative_intensity": null, "raman_active": true, "kinetic_energy": "O 57%, Co 41%"}, {"frequency_cm-1": 210, "symmetry": "Eg", "relative_intensity": null, "raman_active": true, "kinetic_energy": "Co 63%, O 20%, Nb 16%"}, {"frequency_cm-1": 219, "symmetry": "A2u (∥ c)", "relative_intensity": 10, "raman_active": false, "kinetic_energy": "Co 82%"}, {"frequency_cm-1": 229, "symmetry": "Eu (⊥ c)", "relative_intensity": 0, "raman_active": false, "kinetic_energy": "Co 75%, Nb 16%"}, {"frequency_cm-1": 241, "symmetry": "Eu (⊥ c)", "relative_intensity": 3, "raman_active": false, "kinetic_energy": "O 62%, Co 27%"}, {"frequency_cm-1": 243, "symmetry": "Eg", "relative_intensity": null, "raman_active": true, "kinetic_energy": "O 50%, Co 34%, Nb 16%"}, {"frequency_cm-1": 248, "symmetry": "Eg", "relative_intensity": null, "raman_active": true, "kinetic_energy": "Co 74%, O 20%"}, {"frequency_cm-1": 252, "symmetry": "Eu (⊥ c)", "relative_intensity": 28, "raman_active": false, "kinetic_energy": "O 72%, Co 26%"}, {"frequency_cm-1": 254, "symmetry": "A2u (∥ c)", "relative_intensity": 41, "raman_active": false, "kinetic_energy": "O 73%, Nb 26%"}, {"frequency_cm-1": 261, "symmetry": "Eg", "relative_intensity": null, "raman_active": true, "kinetic_energy": "O 60%, Co 33%"}, {"frequency_cm-1": 268, "symmetry": "Eu (⊥ c)", "relative_intensity": 1, "raman_active": false, "kinetic_energy": "Co 46%, Nb 29%, O 25%"}, {"frequency_cm-1": 291, "symmetry": "A1g", "relative_intensity": null, "raman_active": true, "kinetic_energy": "Nb 66%, O 27%"}, {"frequency_cm-1": 302, "symmetry": "A1u", "relative_intensity": null, "raman_active": false, "kinetic_energy": "Nb 64%, Co 30%"}, {"frequency_cm-1": 302, "symmetry": "Eg", "relative_intensity": null, "raman_active": true, "kinetic_energy": "O 75%, Co 20%", "motion": "stretches Co–O"}, {"frequency_cm-1": 341, "symmetry": "Eu (⊥ c)", "relative_intensity": 17, "raman_active": false, "kinetic_energy": "O 90%"}, {"frequency_cm-1": 346, "symmetry": "A2g", "relative_intensity": null, "raman_active": false, "kinetic_energy": "O 93%", "motion": "stretches Co–O"}, {"frequency_cm-1": 346, "symmetry": "Eg", "relative_intensity": null, "raman_active": true, "kinetic_energy": "O 73%, Nb 15%", "motion": "stretches Co–O"}, {"frequency_cm-1": 353, "symmetry": "A1g", "relative_intensity": null, "raman_active": true, "kinetic_energy": "O 84%"}, {"frequency_cm-1": 359, "symmetry": "A1u", "relative_intensity": null, "raman_active": false, "kinetic_energy": "O 82%"}, {"frequency_cm-1": 364, "symmetry": "Eu (⊥ c)", "relative_intensity": 5, "raman_active": false, "kinetic_energy": "O 87%", "motion": "stretches Co–O"}, {"frequency_cm-1": 365, "symmetry": "Eg", "relative_intensity": null, "raman_active": true, "kinetic_energy": "O 86%", "motion": "stretches Co–O"}, {"frequency_cm-1": 373, "symmetry": "Eu (⊥ c)", "relative_intensity": 36, "raman_active": false, "kinetic_energy": "O 88%", "motion": "stretches Co–O"}, {"frequency_cm-1": 380, "symmetry": "A2g", "relative_intensity": null, "raman_active": false, "kinetic_energy": "O 99%"}, {"frequency_cm-1": 383, "symmetry": "A2u (∥ c)", "relative_intensity": 0, "raman_active": false, "kinetic_energy": "O 93%"}, {"frequency_cm-1": 408, "symmetry": "A1g", "relative_intensity": null, "raman_active": true, "kinetic_energy": "O 96%", "motion": "stretches Co–O"}, {"frequency_cm-1": 425, "symmetry": "Eg", "relative_intensity": null, "raman_active": true, "kinetic_energy": "O 98%", "motion": "stretches Nb–O"}, {"frequency_cm-1": 426, "symmetry": "Eu (⊥ c)", "relative_intensity": 31, "raman_active": false, "kinetic_energy": "O 97%", "motion": "stretches Nb–O and Co–O"}, {"frequency_cm-1": 431, "symmetry": "A2u (∥ c)", "relative_intensity": 8, "raman_active": false, "kinetic_energy": "O 98%", "motion": "stretches Co–O"}, {"frequency_cm-1": 439, "symmetry": "A1u", "relative_intensity": null, "raman_active": false, "kinetic_energy": "O 97%", "motion": "stretches Co–O"}, {"frequency_cm-1": 444, "symmetry": "A2g", "relative_intensity": null, "raman_active": false, "kinetic_energy": "O 95%", "motion": "stretches Co–O"}, {"frequency_cm-1": 557, "symmetry": "Eu (⊥ c)", "relative_intensity": 5, "raman_active": false, "kinetic_energy": "O 94%", "motion": "stretches Co–O"}, {"frequency_cm-1": 558, "symmetry": "A2u (∥ c)", "relative_intensity": 28, "raman_active": false, "kinetic_energy": "O 90%", "motion": "stretches Co–O and Nb–O"}, {"frequency_cm-1": 559, "symmetry": "Eg", "relative_intensity": null, "raman_active": true, "kinetic_energy": "O 97%", "motion": "stretches Co–O"}, {"frequency_cm-1": 564, "symmetry": "Eu (⊥ c)", "relative_intensity": 2, "raman_active": false, "kinetic_energy": "O 89%", "motion": "stretches Nb–O and Co–O"}, {"frequency_cm-1": 566, "symmetry": "Eu (⊥ c)", "relative_intensity": 100, "raman_active": false, "kinetic_energy": "O 86%", "motion": "stretches Nb–O and Co–O"}, {"frequency_cm-1": 607, "symmetry": "A1u", "relative_intensity": null, "raman_active": false, "kinetic_energy": "O 95%", "motion": "stretches Nb–O"}, {"frequency_cm-1": 608, "symmetry": "A1g", "relative_intensity": null, "raman_active": true, "kinetic_energy": "O 95%", "motion": "stretches Nb–O"}, {"frequency_cm-1": 611, "symmetry": "Eg", "relative_intensity": null, "raman_active": true, "kinetic_energy": "O 90%", "motion": "stretches Nb–O"}, {"frequency_cm-1": 613, "symmetry": "Eg", "relative_intensity": null, "raman_active": true, "kinetic_energy": "O 89%", "motion": "stretches Nb–O"}, {"frequency_cm-1": 652, "symmetry": "A2g", "relative_intensity": null, "raman_active": false, "kinetic_energy": "O 88%", "motion": "stretches Nb–O and Co–O"}, {"frequency_cm-1": 719, "symmetry": "A2u (∥ c)", "relative_intensity": 8, "raman_active": false, "kinetic_energy": "O 99%", "motion": "stretches Nb–O and Co–O"}, {"frequency_cm-1": 766, "symmetry": "A1u", "relative_intensity": null, "raman_active": false, "kinetic_energy": "O 93%", "motion": "stretches Nb–O and Co–O"}, {"frequency_cm-1": 776, "symmetry": "A2g", "relative_intensity": null, "raman_active": false, "kinetic_energy": "O 95%", "motion": "stretches Nb–O and Co–O"}, {"frequency_cm-1": 780, "symmetry": "A1g", "relative_intensity": null, "raman_active": true, "kinetic_energy": "O 95%", "motion": "stretches Nb–O and Co–O"}]}, "ground_state": {"method": "r²SCAN+U", "program": "dft", "energy_above_hull_meV_per_atom": 1, "magnetic_order": "antiferromagnetic"}, "notes_on_the_results": {"notes": ["The Born charges, as means over directions and each element's atoms, are 2.40 for Co, 6.14 for Nb and −2.43 for O. A line's dipole needn't follow from the mean Born charges, since their principal values run from 1.85 to 2.77 for Co and from −4.12 to −1.34 for O."]}, "run_times": {"this_property": ["r²SCAN+U finite-difference Γ-point phonons with their ground state (30 atoms, 54 k-points, spin-polarised): 40 min on 16 vCPUs (AMD EPYC).", "r²SCAN+U single point with Berry-phase polarisation, 16 runs (30 atoms, 72 k-points, spin-polarised): 2.1 to 7.7 min each on 16 vCPUs, summing to 65 min.", "HSE06 single point (30 atoms, 36 k-points, spin-polarised): 6.3 min on 16 vCPUs (Intel Xeon).", "HSE06 DFPT permittivity and Born charges with their ground state (30 atoms, 36 k-points, spin-polarised): 18 min on 32 vCPUs (AMD EPYC).", "Together these used 39 vCPU-hours."]}}